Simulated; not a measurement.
{"formula": "Sr3Y2BiCu3FeO12", "space_group": "Amm2", "property": "magnetic ground state among collinear orders", "method": {"name": "r²SCAN+U (U = 2.5 eV on Fe)", "program": "dft", "known_error": "On oxides and halides with a U in our tests, it told rightly whether a magnet has a net moment or is an antiferromagnet in 158 of 184, missed measured ordered moments by 0.3 μB on average, and gave an order to 10 of 11 that really have none. Its competing phases and elements may have used any of our builds. Put on one zero, their energies agreed within 0.13 meV per atom in nine of ten, but about one magnetic run in fifty ended in another state."}, "notes": ["The moments are spins alone, and a site's is that within a sphere whose radius is about 0.4 of its atom's shortest bond.", "A label such as Cu1 counts that element's sites, in the structure's order.", "The values with spin–orbit coupling rest on a further run, with no atom moved and the spins started along c. All the others leave it out.", "r²SCAN binds monovalent Cu in oxides too weakly against divalent Cu and the metal, by about 0.1 eV for each Cu atom in our test against measurement. So it makes Cu₂O unstable against CuO and Cu, though the real one is stable."], "caution": "Some of these results are doubtful; see the notes after them.", "values": {"magnetic_order": "ferrimagnetic", "kind_of_order_is_decided_in_this_method": false, "net_moment_μB_per_formula_unit": 4.0, "magnetisation_T": 0.16, "site_moments_μB": {"Cu1": -0.51, "Cu2": -0.55, "Cu3": 0.52, "Fe": 3.7, "O1": 0.2, "O6": 0.04}, "with_spin_orbit": {"sizes_of_spin_moments_μB": {"Cu": 0.53, "Fe": 3.7, "O": {"from": 0.0, "to": 0.2}}, "net_spin_moment_μB_per_formula_unit": 4.0}, "without_it_on_the_same_k_points": {"sizes_of_spin_moments_μB": {"Cu": 0.53, "Fe": 3.7, "O": {"from": 0.0, "to": 0.2}}, "net_spin_moment_μB_per_formula_unit": 4.0}, "list_of_orders": [{"order": "parallel spins on Cu3 and Fe with Cu1 and Cu2 opposed", "energy_meV_per_magnetic_atom": 0}, {"order": "spins opposed in none of the Cu3–Fe pairs at 5.23 Å and half at 6.86 Å", "energy_meV_per_magnetic_atom": 0.0}, {"order": "spins opposed in none of the Cu3–Fe pairs at 5.23 Å and all at 6.86 Å", "energy_meV_per_magnetic_atom": 0.0}, {"order": "spins opposed in all of the Cu3–Fe pairs at 5.23 Å and all at 6.86 Å", "energy_meV_per_magnetic_atom": 3.2}]}, "structure": {"cell": {"a": 5.373, "b": 5.373, "c": 19.815}, "sites": [["Sr", "2a", 0, 0, 0], ["Sr", "2a", 0, 0, 0.3564], ["Sr", "2b", 0.5, 0, 0.5007], ["Y", "2a", 0, 0, 0.1806], ["Y", "2b", 0.5, 0, 0.6837], ["Bi", "2b", 0.5, 0, 0.8691], ["Cu", "2a", 0, 0, 0.7646], ["Cu", "2b", 0.5, 0, 0.0985], ["Cu", "2b", 0.5, 0, 0.2643], ["Fe", "2a", 0, 0, 0.583], ["O", "2a", 0, 0, 0.4876], ["O", "2a", 0, 0, 0.8782], ["O", "2b", 0.5, 0, 0.3784], ["O", "2b", 0.5, 0, 0.9748], ["O", "8f", 0.2476, 0.2478, 0.2502], ["O", "8f", 0.2489, 0.2484, 0.605]], "relaxed_in": "r²SCAN+U (U = 2.5 eV on Fe)", "starting_structure": "a calculated one from the Materials Project"}, "ground_state": {"method": "r²SCAN+U", "program": "dft", "energy_above_hull_meV_per_atom": 45}, "notes_on_the_results": {"notes": ["By their coarse meshes of k-points, the list's energies can be several meV off.", "The magnetic order is undecided, since the lowest states are too close to rank with confidence. One of them has opposed spins and no net moment, and the values are for another. Spins are opposed in all of the Cu2–Cu3 pairs at 3.29 Å and in all of the Cu1–Fe pairs at 3.60 Å. The pairs that O bridges at over 140° are Cu–O–Cu at 3.80 Å (163°), all opposed; and Cu–O–Fe at 3.81 Å (163°), all opposed.", "This is the lowest state found from 21 collinear starts. The list's distances and energies, per Cu or Fe atom, are from rougher runs with fewer k-points, on the structure relaxed from parallel spins. With the full k-points, and relaxed only where that promised a gain, the best other state (spins opposed in none of the pairs at 5.23 Å and all at 6.86 Å) lies within 0.1 meV per Cu or Fe atom of it. An order that turns over less often, as with two layers up and two down, or unevenly, as with one spin in four, lies closer to parallel spins, at 0.0 meV per Cu or Fe atom with the full k-points, but isn't counted as the best other state. In the rougher runs, an opposed order at +3.3 meV per Cu or Fe atom has a gap in r²SCAN+U that is 0.20 eV narrower than parallel spins'. The list leaves out further states, from +3.3 up.", "The electrons with a U may settle in several states, and this is the lowest that a search found in this cell.", "The crystal has moments on Cu, which has no U, and in our tests on such compounds the gap in r²SCAN+U was typically a third of HSE06's."]}}